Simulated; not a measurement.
{"formula": "Ce3Cm5N8", "space_group": "R-3m", "property": "band gap", "method": {"name": "HSE06, without phonons or spin–orbit coupling", "program": "dft", "known_error": "In our tests HSE06 left no gap in two magnets that are measured to have one of about 1 eV or more."}, "notes": ["The calculation keeps the crystal's symmetry, so it could miss a gap that needs orbitals or charges to order, or atoms to pair.", "The remaining notes are on the crystal's structure and ground state.", "Nearly all the compounds of Cm from which the hull is built are copies of like elements' compounds, so a missing competing phase is likelier than usual.", "r²SCAN leaves the 4f electron of trivalent Ce at the Fermi level, which can make an insulator a metal. A partly filled 4f shell has several states in r²SCAN, and a calculation can end in one that is up to 0.1 eV per atom above the lowest.", "r²SCAN can give a metal moments that are too large, or that the real one lacks, and can choose the wrong order."], "caution": "The crystal's structure or ground state is in some doubt; see the notes after the results.", "structure": {"cell": {"a": 7.141, "c": 17.51}, "sites": [["Ce", "9d", 0.5, 0, 0.5], ["Cm", "3a", 0, 0, 0], ["Cm", "3b", 0, 0, 0.5], ["Cm", "9e", 0.5, 0, 0], ["N", "6c", 0, 0, 0.2494], ["N", "18h", 0.1659, 0.8341, 0.0841]], "relaxed_in": "r²SCAN", "starting_structure": "a guess, made by putting other elements into another crystal's structure, with its cell estimated from like compounds, by learned potentials and a fit to DFT's volumes"}, "values": {"band_gap_eV": 0.0}, "ground_state": {"method": "r²SCAN", "program": "dft", "energy_above_hull_meV_per_atom": 0, "band_gap_eV": 0.0, "band_gap_with_spin_orbit_eV": 0.0, "magnetic_order": "antiferromagnetic"}, "notes_on_the_results": {"notes": ["The remaining notes are on the crystal's structure and ground state.", "In its magnetic order, a distortion shifts atoms by up to 0.01 Å, which is averaged out in the structure that is given."]}, "run_times": {"this_property": ["HSE06 single point with band energies, 2 runs (32 atoms, 32 k-points, bands at 4 k-points, spin-polarised): 34 to 49 min each on 32 vCPUs (Intel Xeon).", "PBEsol+U single point, 3 runs (32 atoms, 4 k-points, spin-polarised): 32 to 77 s each on 4 vCPUs (Intel Xeon), summing to 2.8 min.", "PBEsol+U search for the lowest filling of the orbitals (32 atoms, 4 k-points, spin-polarised, light settings): 5.3 min on 4 vCPUs (Intel Xeon).", "Together these used 45 vCPU-hours."]}}